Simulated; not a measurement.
{"formula": "La2MnNi4Ge3", "space_group": "P-4m2", "property": "magnetic moments under pressure", "method": {"name": "r²SCAN, from cells of slightly less and more volume with the shape and atoms relaxed, at 0 K", "program": "dft", "known_error": "In our tests of r²SCAN on three strongly magnetic metals, the net moment's fall with pressure was within 12% of the measured one in two of them, but three times too small in YFe₂, and in 29 crystals whose d ln m/d ln V was 1 or more, another meta-GGA found no magnetic order in half, and typically differed by a factor of two in the rest."}, "notes": ["The remaining notes are on the crystal's structure and ground state.", "r²SCAN can give a metal moments that are too large, or that the real one lacks, and can choose the wrong order."], "structure": {"cell": {"a": 4.181, "c": 9.784}, "sites": [["La", "2g", 0, 0.5, 0.2553], ["Mn", "1a", 0, 0, 0], ["Ni", "1c", 0.5, 0.5, 0.5], ["Ni", "1d", 0, 0, 0.5], ["Ni", "2g", 0, 0.5, 0.8716], ["Ge", "1b", 0.5, 0.5, 0], ["Ge", "2g", 0, 0.5, 0.6233]], "relaxed_in": "r²SCAN", "starting_structure": "a calculated one from the Alexandria database"}, "values": {"log_moment_slope_with_log_volume": 0.45, "hydrostatic_bulk_modulus_GPa": 115}, "ground_state": {"method": "r²SCAN", "program": "dft", "energy_above_hull_meV_per_atom": 32, "magnetic_order": "antiferromagnetic"}, "notes_on_the_results": {"notes": ["With 2% less and more volume (steps of 0.02 in ln V), and the shape and atoms relaxed, in the same magnetic order, the pressure changes by +2.40 and −2.19 GPa, which is a bulk modulus of 115 GPa. Each 1% of volume changes a by 0.33% and c by 0.35%.", "The integral of the spin density's size, which is 0.47 μB per atom, changes by −0.92% when squeezed and by +0.88% when stretched, so d ln m/d ln V is 0.45."]}, "run_times": {"this_property": ["r²SCAN relaxation in a fixed cell, 5 runs (20 atoms, 288 k-points, spin-polarised): from 95 s (2 steps) to 3.5 min (4 steps) on 16 vCPUs, summing to 12 min."]}}